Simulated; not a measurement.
{"formula": "C7H5N3OS", "space_group": "P2_1/c", "property": "band gap", "method": {"name": "HSE06, without phonons or spin–orbit coupling, but for the values that name the coupling", "program": "dft", "known_error": ""}, "notes": ["HSE06's band edges were sought on its k-mesh, at points where the ground state's bands lie at or near their edges, and where its own levels pointed to a narrower gap. So a place that symmetry doesn't fix is usually taken from those bands, and is only rough.", "Coordinates of k are in the reciprocal axes of the conventional cell."], "structure": {"cell": {"a": 4.982, "b": 18.016, "c": 8.401, "beta": 100.81}, "sites": [["C", "4e", 0.0157, 0.1592, 0.1159], ["C", "4e", 0.2021, 0.5782, 0.8587], ["C", "4e", 0.2899, 0.1602, 0.9412], ["C", "4e", 0.3566, 0.5273, 0.7906], ["C", "4e", 0.3791, 0.6764, 0.7381], ["C", "4e", 0.4602, 0.1291, 0.8368], ["C", "4e", 0.4719, 0.0529, 0.8096], ["H", "4e", 0.0255, 0.7224, 0.8972], ["H", "4e", 0.0636, 0.5604, 0.9368], ["H", "4e", 0.3394, 0.0314, 0.3141], ["H", "4e", 0.348, 0.0144, 0.8637], ["H", "4e", 0.3812, 0.736, 0.7189], ["O", "4e", 0.1587, 0.1139, 0.0299], ["N", "4e", 0.067, 0.2284, 0.0706], ["N", "4e", 0.2128, 0.6514, 0.8329], ["N", "4e", 0.2384, 0.2295, 0.9619], ["S", "4e", 0.1707, 0.6287, 0.255]], "relaxed_in": "r²SCAN+rVV10", "starting_structure": "a measured one from the Crystallography Open Database"}, "values": {"band_gap_eV": 3.36, "gap_type": "indirect, but nearly direct", "valence_top_at": "Γ", "conduction_bottom_at": "near k = (0.04, 0, 0.24)", "least_direct_gap_eV": 3.38, "least_direct_gap_at": "near k = (0.02, 0, 0.11)", "band_gap_with_spin_orbit_eV": 3.36}, "ground_state": {"method": "r²SCAN+rVV10", "program": "dft", "energy_above_hull_meV_per_atom": 277, "band_gap_eV": 2.61, "magnetic_order": "none"}, "notes_on_the_results": {"notes": ["At their nearest, the two edges' k-points lie 0.20 Å⁻¹ apart.", "Spin–orbit coupling doesn't change the gap in r²SCAN on this structure, and so is taken not to change HSE06's.", "The remaining notes are on the crystal's structure and ground state.", "Its volume ends 6% smaller than in the measured structure from which it began. The calculation leaves out thermal and zero-point expansion."]}, "run_times": {"this_property": ["HSE06 single point with band energies (68 atoms, 12 k-points, bands at 8 k-points): 36 s on 32 vCPUs (AMD EPYC).", "r²SCAN single point, 2 runs (68 atoms): 16 s (48 k-points) and 17 s (18 k-points) on 16 vCPUs (AMD EPYC).", "r²SCAN single point with band energies, 3 runs (68 atoms, 18 k-points): from 14 s (bands at 16 k-points) to 27 s (bands at 45 k-points) on 16 vCPUs (AMD EPYC), summing to 55 s.", "r²SCAN+SOC single point with band energies (68 atoms, 18 k-points, with a search for the band edges over many further k-points): 36 s on 16 vCPUs (AMD EPYC).", "Together these used 52 vCPU-minutes.", "Of these, the runs added for a study of the band edges with spin–orbit coupling (methods run: r²SCAN, r²SCAN+SOC) used 33 vCPU-minutes.", "A calculation may also rest on runs that weren't added for it."]}}